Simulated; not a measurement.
{"formula": "InGa4", "space_group": "I4/mmm", "property": "electric field gradients and quadrupole couplings", "method": {"name": "r²SCAN", "program": "dft", "known_error": "In our tests on 74 crystals, 83 quadrupole couplings of various elements lay typically 10% from the measured ones, and within 25% four times in five, though small ones can be far off."}, "notes": ["The gradients are for atoms at rest. Vzz is the tensor's principal value of largest size. A coupling is the size of eQVzz/h, for the isotope's tabulated quadrupole moment Q (Stone, IAEA, INDC(NDS)-0833, 2021). A site's number counts its element's sites in the structure's order.", "Spin–orbit coupling is left out, which can move the gradients at and beside In. In our tests it moved some heavy elements' by next to nothing, and Bi's in Bi₂Se₃ by over half."], "caution": "Some of these results are doubtful; see the notes after them.", "values": {"sites": {"In": {"Vzz_1e21_V_per_m2": 2.3, "asymmetry": 0.0, "isotope": "115In", "quadrupole_coupling_size_MHz": 42.9, "highest_NQR_line_MHz": 7.15}, "Ga1": {"Vzz_1e21_V_per_m2": -2.49, "asymmetry": 0.0, "Vzz_axis": "along c", "isotope": "69Ga", "quadrupole_coupling_size_MHz": 10.3, "highest_NQR_line_MHz": 5.14}, "Ga2": {"Vzz_1e21_V_per_m2": -4.82, "asymmetry": 0.0, "Vzz_axis": "along c (towards a neighbouring Ga)", "isotope": "69Ga", "quadrupole_coupling_size_MHz": 19.9, "highest_NQR_line_MHz": 9.96}}}, "structure": {"cell": {"a": 4.253, "c": 11.28}, "sites": [["In", "2a", 0, 0, 0], ["Ga", "4d", 0, 0.5, 0.25], ["Ga", "4e", 0, 0, 0.3896]], "relaxed_in": "r²SCAN", "starting_structure": "a calculated one from the Alexandria database"}, "ground_state": {"method": "r²SCAN", "program": "dft", "energy_above_hull_meV_per_atom": 51, "magnetic_order": "none"}, "notes_on_the_results": {"notes": ["By Löwdin's projections, Ga1's p orbital along the axis of Vzz holds 0.67 electrons, and the two across it 0.59 each on average; Ga2's p orbital along the axis of Vzz holds 0.75 electrons, and the two across it 0.69 each on average. These counts move charge from anions to cations, so they compare only between sites with like neighbours, and to about 0.03 electron. In our tests an imbalance of under 0.2 electron followed the gradient poorly.", "At In, a coarser mesh of k-points may change the gradient by up to a quarter, or by 0.04 × 10²¹ V/m² where it is small.", "The remaining notes are on the crystal's structure and ground state.", "The crystal's relaxation began in space group Fmmm with 5 atoms in the primitive cell, and ended within 0.03 Å of the higher symmetry of space group I4/mmm."]}, "run_times": {"this_property": ["r²SCAN single point with electric field gradients, 2 runs (5 atoms): 20 s (1,944 k-points) and 25 s (4,000 k-points) on 4 vCPUs (AMD EPYC).", "r²SCAN single point (5 atoms, 864 k-points): 13 s on 4 vCPUs (AMD EPYC).", "Together these used 3.9 vCPU-minutes."]}}